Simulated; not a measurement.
{"formula": "Ag7FeF12", "space_group": "R-3", "property": "relaxed structure and formation energy", "method": {"name": "r²SCAN+U (U = 2.5 eV on Fe)", "program": "dft", "known_error": "On oxides and halides with a U in our tests, it missed measured formation enthalpies by 0.03 eV per atom and volumes by 1% on average. Its competing phases and elements may have used any of our builds. Put on one zero, their energies agreed within 0.13 meV per atom in nine of ten, but about one magnetic run in fifty ended in another state."}, "notes": ["A learned potential took the relaxation's first steps, and DFT finished it. No distortion of lower symmetry was looked for, except any that an order of spins or orbitals brings, so the crystal may be unstable against one.", "The hull is built from a list of measured and predicted phases of these elements, in the same method. Most of those were relaxed by a learned potential and then loosely by DFT, which in a few left the potential's cell as it was.", "The energies of the metals with a U, and of O₂, F₂ and Cl₂, each have a shift that is fitted to measured formation enthalpies.", "In our tests on fluorides of Cr and Co, the method favoured the metal's higher valence by about 0.2 eV per metal atom, which bears on the energy above the hull.", "The states at the Fermi level are averaged over about 0.1 eV.", "A label such as Ag1 counts that element's sites, in the structure's order.", "The formation energy is relative to fcc Ag, Fe's fitted energy and F₂'s fitted energy.", "Our list of phases has no other structure of this formula, so none was compared.", "r²SCAN+U can choose the wrong magnetic order, or give one to a crystal that really has none."], "caution": "Some of these results are doubtful; see the notes after them.", "structure": {"cell": {"a": 10.174, "c": 9.685}, "sites": [["Ag", "3a", 0, 0, 0], ["Ag", "18f", -0.0581, 0.3808, 0.1693], ["Fe", "3b", 0, 0, 0.5], ["F", "18f", 0.1391, 0.4538, 0.7729], ["F", "18f", 0.0358, 0.8605, 0.3901]], "relaxed_in": "r²SCAN+U (U = 2.5 eV on Fe)", "before_relaxation": {"source": "a calculated one from the Alexandria database", "space_group": "R-3", "cell": {"a": 12.894, "c": 6.576}, "sites": [["Ag", "3a", 0, 0, 0], ["Ag", "18f", 0.0162, 0.4401, 0.1785], ["Fe", "3b", 0, 0, 0.5], ["F", "18f", 0.0185, 0.422, 0.7132], ["F", "18f", 0.0309, 0.8956, 0.322]]}}, "values": {"formation_energy_eV_per_atom": -1.508, "energy_above_hull_meV_per_atom": 23, "band_gap_eV": 0.0, "states_at_fermi_level_per_eV_per_atom": 0.26, "unenhanced_sommerfeld_coefficient_mJ_per_K2_per_mol_of_atoms": 0.62, "density_g_per_cm3": 5.96, "volume_Å3_per_atom": 14.47, "magnetic_order": "ferrimagnetic", "kind_of_order_is_decided_in_this_method": true, "net_moment_μB_per_formula_unit": 3.0, "dimensions_of_bonding": 3, "is_polar": false, "nearest_neighbours_Å": {"Fe–F": 1.95, "Ag–F": 2.21}, "neighbours": {"Ag1": "6 F at 2.32 Å and 6 Ag at 3.04 Å [AgF₆ octahedron, angles 78 to 102°]", "Ag2": "7 F at 2.21 to 2.67 Å and 1 Ag at 3.04 Å", "Fe": "6 F at 1.95 Å [FeF₆ octahedron]", "F1": "5 Ag (3 at 2.21 to 2.32 and 2 at 2.60 to 2.67 Å)", "F2": "1 Fe at 1.95 Å and 3 Ag (1 at 2.39, 1 at 2.46 and 1 at 2.63 Å)"}, "shortest_distances_of_other_pairs_Å": {"Ag–Fe": 3.57}, "lowest_mixture_of_other_formulas": [{"formula": "Ag3F4", "space_group": "I-42d", "share_of_atoms": 0.525, "formation_energy_eV_per_atom": -1.253, "structure_is_by_analogy": true}, {"formula": "Ag2FeF5", "space_group": "Immm", "share_of_atoms": 0.4, "formation_energy_eV_per_atom": -1.932, "structure_is_by_analogy": true}, {"formula": "AgF2", "space_group": "Pbca", "share_of_atoms": 0.075, "formation_energy_eV_per_atom": -1.342, "structure_is_from": "the Materials Project"}], "energy_above_that_mixture_meV_per_atom": 23}, "notes_on_the_results": {"notes": ["The crystal's relaxation moved far from the starting structure.", "Through its 6 F, Ag1 shares faces with 6 Ag, and corners with 6 Ag (Ag–F–Ag 169°). Through its 7 F, Ag2 shares a face with 1 Ag, edges with 8 Ag and 1 Fe, and corners with 3 Ag and 1 Fe. Through its 6 F, Fe shares edges with 6 Ag, and corners with 6 Ag.", "Occupations of the d shells' natural orbitals, out of 1 for each spin, with U = 2.5 eV on Fe: Fe, majority 0.99 × 5 and minority 0.21 × 2, 0.08 × 3.", "The electrons with a U may settle in several states, and this is the lowest that a search found in this cell.", "Any gap is under 0.05 eV. Its Fermi level lies about 0.3 eV below a gap of about 1.4 eV, with 2 holes between them for every 20 atoms.", "The crystal comes out as a metal with its U, which suits insulators: a U favours moments, and an order of charges or orbitals that would open a gap can be missed."]}, "run_times": {"relaxation_and_ground_state": ["The learned potential PET-OMat, first guess at the structure, which DFT may not use (20 atoms): 15 s on 4 vCPUs (AMD EPYC).", "r²SCAN+U single point, 4 runs (20 atoms, spin-polarised): from 10 s (3×3×3 k-mesh, light settings) to 23 s (32 k-points) on 4 vCPUs (AMD EPYC), summing to 64 s.", "r²SCAN+U single point, 41 runs (spin-polarised): from 6 s (20 atoms, 100 k-points, light settings) to 2.5 min (40 atoms, 160 k-points) on 16 vCPUs (AMD EPYC), summing to 22 min.", "r²SCAN+U search for the lowest filling of the orbitals, 2 runs (20 atoms, 3×3×3 k-mesh, spin-polarised, light settings): 22 to 42 s each on 4 vCPUs (AMD EPYC).", "r²SCAN+U relaxation, 14 runs (spin-polarised): from 16 s (20 atoms, 162 k-points, 2 steps) to 11 min (40 atoms, 160 k-points, 34 steps) on 16 vCPUs (AMD EPYC), summing to 36 min.", "r²SCAN+U single point, 2 runs (20 atoms): 40 s (112 k-points, light settings) and 71 s (54 k-points, spin-polarised) on 4 vCPUs (AMD EPYC).", "r²SCAN+U single point with band energies, 2 runs (20 atoms, 320 k-points, spin-polarised): 45 s (bands at 138 k-points) and 47 s (bands at 69 k-points) on 16 vCPUs (AMD EPYC).", "Together these used 16 vCPU-hours."]}}